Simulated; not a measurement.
{"formula": "Lu", "space_group": "P6_3/mmc", "property": "sound speeds, the Debye temperature, and rough estimates of the thermal conductivity", "method": {"name": "Christoffel's equation for sound, starting from the crystal as relaxed in PBE+D3", "program": "dft", "run_in": "PBE+D3", "by_quantity": ["Debye temperature, longitudinal speed of sound, transverse speed of sound: PBE+D3, from the elastic constants"], "in_general": "The elastic constants, from strained cells in the ground state's own method, give the speeds and the Debye temperature. Cahill's model gives the conductivity of a glass, and Slack's formula a rough one for the crystal, with no scattering calculated and the anharmonicity guessed from Poisson's ratio. In our test on 51 measured crystals, with r²SCAN's elastic constants, Slack's was typically off by a factor of 2.6, either way. The ground state's own program gives the stresses. Our own scripts fit the elastic constants to them, and apply the published formulas."}, "structure": {"cell": {"a": 3.457, "c": 5.377}, "sites": [["Lu", "2c", "1/3", "2/3", 0.25]], "relaxed_in": "PBE+D3", "starting_structure": "a measured one from the Crystallography Open Database"}, "values": {"longitudinal_sound_speed_of_a_polycrystal_in_km/s": 3.05, "shear_sound_speed_of_a_polycrystal_in_km/s": 1.84, "Debye_mean_of_the_sound_speeds_in_km/s": 2.04, "highest_sound_speed_in_any_direction_in_km/s": 3.12, "lowest_sound_speed_in_any_direction_in_km/s": 1.8, "acoustic_impedance_of_a_polycrystal_in_MRayl": 31.8, "Debye_temperature_from_the_elastic_constants_in_K": 200, "least_lattice_thermal_conductivity_at_300_K_by_Cahill's_model_in_W/(m_K)": 0.4, "lattice_thermal_conductivity_at_300_K_by_Slack's_formula_in_W/(m_K)": null}, "notes_on_the_results": {"notes": ["Sound, from the elastic constants by the DFT code's PBE+D3: in a polycrystal 3.05 km/s lengthwise and 1.84 in shear, from a bulk modulus of 49.7 GPa, a shear modulus of 35.4 GPa and a density of 10.44 g/cm³. Its acoustic impedance is 31.8 MRayl.", "The three waves' speeds in km/s are 3.07, 1.82 and 1.80 along a; 3.12, 1.80 and 1.80 along c. Over all directions they range from 1.80 to 3.12.", "Debye temperature: 200 K, from a mean speed of 2.04 km/s, which is over the single crystal's directions and weights the slowest waves most.", "Cahill's model gives 0.40 W/(m K) at 300 K for the conductivity that its lattice would have as a glass, which is roughly the least that it could have.", "In PBE+D3 it is a metal, whose electrons carry and scatter heat, so Slack's estimate is left out."]}, "run_times": {"this_calculation": ["PBE+D3 relaxation in a fixed cell for the elastic constants, 2 runs (2 atoms, 8,640 k-points, 1 step): 7 to 8 s each on 4 vCPUs (AMD EPYC).", "PBE+D3 relaxation in a fixed cell for the elastic constants, 2 runs (2 atoms, 8,640 k-points, 3 steps): 23 to 24 s each on 16 vCPUs (AMD EPYC).", "Together these used 14 vCPU-minutes."]}}